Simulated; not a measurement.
{"formula": "CaSiAs2", "space_group": "C2/c", "property": "electric field gradients and quadrupole couplings", "method": {"name": "r²SCAN", "program": "dft", "known_error": "In our tests on 74 crystals, 83 quadrupole couplings of various elements lay typically 10% from the measured ones, and within 25% four times in five, though small ones can be far off."}, "notes": ["The gradients are for atoms at rest. Vzz is the tensor's principal value of largest size. A coupling is the size of eQVzz/h, for the isotope's tabulated quadrupole moment Q (Stone, IAEA, INDC(NDS)-0833, 2021). A site's number counts its element's sites in the structure's order.", "The remaining notes are on the crystal's structure and ground state.", "The gap in r²SCAN is typically 20 to 30% too narrow, by our tests."], "caution": "Some of these results are doubtful; see the notes after them.", "values": {"sites": {"Ca1": {"Vzz_1e21_V_per_m2": 1.1, "asymmetry": 0.52, "isotope": "43Ca", "quadrupole_coupling_size_MHz": 1.09, "highest_NQR_line_MHz": 0.227}, "Ca2": {"Vzz_1e21_V_per_m2": -0.83, "asymmetry": 0.74, "isotope": "43Ca", "quadrupole_coupling_size_MHz": 0.815, "highest_NQR_line_MHz": 0.164}, "Si1": {"Vzz_1e21_V_per_m2": 0.5, "asymmetry": 0.38}, "Si2": {"Vzz_1e21_V_per_m2": 0.71, "asymmetry": 0.7}, "As1": {"Vzz_1e21_V_per_m2": -19.0, "asymmetry": 0.51, "Vzz_axis": "at 84° to its shortest bond (to Si)", "isotope": "75As", "quadrupole_coupling_size_MHz": 143, "highest_NQR_line_MHz": 74.7}, "As2": {"Vzz_1e21_V_per_m2": -12.6, "asymmetry": 0.7, "Vzz_axis": "at 88° to its shortest bond (to Si)", "isotope": "75As", "quadrupole_coupling_size_MHz": 95.0, "highest_NQR_line_MHz": 51.3}, "As3": {"Vzz_1e21_V_per_m2": -19.6, "asymmetry": 0.41, "Vzz_axis": "at 83° to its shortest bond (to Si)", "isotope": "75As", "quadrupole_coupling_size_MHz": 147, "highest_NQR_line_MHz": 75.7}, "As4": {"Vzz_1e21_V_per_m2": -17.1, "asymmetry": 0.7, "Vzz_axis": "at 84° to its shortest bond (to Si)", "isotope": "75As", "quadrupole_coupling_size_MHz": 129, "highest_NQR_line_MHz": 69.5}, "As5": {"Vzz_1e21_V_per_m2": -15.7, "asymmetry": 0.82, "Vzz_axis": "at 86° to its shortest bond (to Si)", "isotope": "75As", "quadrupole_coupling_size_MHz": 118, "highest_NQR_line_MHz": 65.2}}}, "structure": {"cell": {"a": 10.683, "b": 10.472, "c": 13.838, "beta": 100.83}, "sites": [["Ca", "8f", 0.0079, 0.1664, 0.3897], ["Ca", "8f", 0.2033, 0.4594, 0.1249], ["Si", "8f", 0.1021, 0.1865, 0.6535], ["Si", "8f", 0.1417, 0.4381, 0.8439], ["As", "4e", 0, 0.4126, 0.25], ["As", "4e", 0, 0.9448, 0.25], ["As", "8f", 0.0178, 0.3415, 0.9482], ["As", "8f", 0.1852, 0.0389, 0.5528], ["As", "8f", 0.2413, 0.1964, 0.2433]], "relaxed_in": "r²SCAN", "starting_structure": "a calculated one from the Alexandria database"}, "ground_state": {"method": "r²SCAN", "program": "dft", "energy_above_hull_meV_per_atom": 68, "magnetic_order": "none"}, "notes_on_the_results": {"notes": ["By Löwdin's projections, As1's p orbital along the axis of Vzz holds 1.54 electrons, and the two across it 1.17 each on average; As3's p orbital along the axis of Vzz holds 1.57 electrons, and the two across it 1.17 each on average; As4's p orbital along the axis of Vzz holds 1.57 electrons, and the two across it 1.19 each on average. These counts move charge from anions to cations, so they compare only between sites with like neighbours, and to about 0.03 electron. In our tests such counts followed large changes of a gradient, but not always those of about 10%.", "Where the asymmetry is near 1, Vzz's sign and axis say little."]}, "run_times": {"this_property": ["r²SCAN single point with electric field gradients (32 atoms, 50 k-points): 25 s on 16 vCPUs (Intel Xeon).", "r²SCAN single point (32 atoms, 50 k-points): 34 s on 16 vCPUs (Intel Xeon).", "Together these used 16 vCPU-minutes."]}}